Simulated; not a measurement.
{"guest": "Nb", "face": "NbSi₂(10-12)", "about": "Nb in place of Si, from the face inwards. That bears on whether it gathers at the face of a growing film of NbSi2, or is buried in it. The face was cut from the crystal with a = 4.81, c = 6.61 Å, with Si outermost.", "method": "Plane-wave PAW DFT in VASP 6.6.1, with its usual datasets at 450 eV. rev-vdW-DF2 made the structures, from the proposals of the learned potential PET-MAD. RPBE, BEEF-vdW and r²SCAN+rVV10 are single points on those, with all lengths scaled to each one's own lattice. The face is an ideal one, in a small cell with no other defect, and energies are electronic unless they say otherwise. The slab is Nb24Si52, 10.2 Å thick with its lowest 24 atoms held, in a cell of 1.02 nm² by 23.9 Å. Its k-mesh is 2×2 shifted for structures and 4×3 shifted for energies, which are extrapolated from a Gaussian smearing of 0.2 eV, and have a dipole correction. The slab's runs have no spin, and each state was tested for a magnet from one start in rev-vdW-DF2. As the clean slab relaxed, an atom moved by 0.39 Å from the ideal cut. Against rev-vdW-DF2's, lengths are +0.5% in RPBE, +0.0% in BEEF-vdW, -0.4% in r²SCAN+rVV10. The guest is counted from solid Nb, and the atom that it replaces from solid Si, which needn't be in equilibrium with this compound.", "search": "One Si atom was replaced in each of 4 of its planes. At each site, PET-MAD relaxed 32 starts up to 1.5 Å off the site, and DFT the lowest one or two that stayed within 2.4 Å of it and left the other atoms on theirs. Any structure in which whole planes of the film had slid was set aside, even if lower, since these values are for the unfaulted film. The guest may be lower between the atoms, on top of the face, or where a neighbour has filled the site, none of which is sought here, and nor is any barrier.", "known_errors": ["Our check against measurements, mostly quoted ones, had only lone atoms in pure metals, with no halogen and only two on a lattice site. It added the interstitials' zero-point energies. For the deepest H's energy against the enthalpy of solution in the bulk, in 14 cases (H), rev-vdW-DF2 was off by a mean 0.11 eV (24% of their mean size), and by 21% in the changes between them, which met our mark. The first figure is 42% in RPBE, 52% in BEEF-vdW and 23% in r²SCAN+rVV10. For the face's state against the deepest, beside the enthalpy of segregation, in 15 cases (C, S, Si and H), rev-vdW-DF2 was off by a mean 0.29 eV (23% of their mean size), and by 56% in the changes between them, which missed our mark. The first figure is 25% in RPBE, 25% in BEEF-vdW and 30% in r²SCAN+rVV10. Those on a lattice site were off by 0.70 eV (50%) and 0.75 eV (79%), against measurements that we had marked beforehand as weak.", "In random samples, the differences between a case's states and tops moved by a mean 0.01 eV (1% of their mean size) and at most 0.10 eV, in 174 cases, with two more k-points each way in rev-vdW-DF2. Lone atoms' formation energies then moved by a mean 0.01 eV (1% of their mean size) and at most 0.14 eV, in 171 cases. The Bader charges' grid wasn't tested.", "Our DFT code, a second code with its own datasets, differed on the energies between states and tops by a mean 0.02 eV (1% of their mean size) and at most 0.14 eV, in 122 cases, and in r²SCAN+rVV10 by a mean 0.02 eV (1% of their mean size) and at most 0.15 eV, in 122 cases. It didn't repeat the formation energies.", "On lattice sites, a larger slab moved those differences in rev-vdW-DF2 by a mean 0.11 eV (13% of their mean size) and at most 0.53 eV, in 18 cases, and the formation energies by a mean 0.09 eV (5% of their mean size) and at most 0.59 eV, in 20 cases.", "Between the atoms, a larger slab moved those differences in rev-vdW-DF2 by a mean 0.08 eV (4% of their mean size) and at most 0.37 eV, in 9 cases, and the formation energies by a mean 0.05 eV (4% of their mean size) and at most 0.20 eV, in 9 cases.", "With three times the starts, on the same potential, 1 of 119 states and 1 of 15 tops were new or over 0.05 eV lower."], "sites": [{"site_under_the_outermost_atoms_Å": 0.0, "the_guest_lies": "in the site", "formation_energy_eV": {"rev-vdW-DF2": 1.84, "RPBE": 1.74, "BEEF-vdW": 1.75, "r²SCAN+rVV10": 1.89, "range": "0.15 eV, 8% of their mean size", "signs": "agree"}, "energy_over_that_at_4.1_Å_eV": {"rev-vdW-DF2": -0.01, "RPBE": -0.08, "BEEF-vdW": -0.1, "r²SCAN+rVV10": 0.02, "range": "0.12 eV, of values near zero", "signs": "too near zero to tell"}, "in_rev-vdW-DF2": {"move_off_the_site_Å": 0.79, "height_over_the_clean_face's_outermost_atoms_Å": 0.3, "nearest_neighbours_Å": {"Si": [2.52, 2.62, 3.04], "Nb": [2.6, 2.74]}, "bader_charge_e": 0.33, "largest_move_of_a_film_atom_Å": 0.19, "it_and_its_neighbours_Å": "Nb 0.00 0.00 0.30; Si -0.79 -0.35 -2.07; Nb 1.60 -1.37 -1.22; Si -0.76 -2.44 -0.26; Nb -2.02 1.51 -0.77; Si 0.38 2.56 -1.30"}}, {"site_under_the_outermost_atoms_Å": 0.4, "the_guest_lies": "in the site", "formation_energy_eV": {"rev-vdW-DF2": 1.72, "RPBE": 1.57, "BEEF-vdW": 1.54, "r²SCAN+rVV10": 1.6, "range": "0.18 eV, 11% of their mean size", "signs": "agree"}, "energy_over_that_at_4.1_Å_eV": {"rev-vdW-DF2": -0.14, "RPBE": -0.25, "BEEF-vdW": -0.32, "r²SCAN+rVV10": -0.27, "range": "0.18 eV, 73% of their mean size", "signs": "agree"}, "in_rev-vdW-DF2": {"move_off_the_site_Å": 0.52, "height_over_the_clean_face's_outermost_atoms_Å": -0.05, "nearest_neighbours_Å": {"Si": [2.58, 2.8, 2.82, 2.83], "Nb": [2.68, 2.79, 3.09]}, "bader_charge_e": 0.44, "largest_move_of_a_film_atom_Å": 0.89, "it_and_its_neighbours_Å": "Nb 0.00 0.00 -0.05; Si -0.10 1.64 -2.03; Nb 2.34 0.59 -1.22; Nb -2.46 0.63 -1.20; Si 1.11 -2.55 -0.35; Si 1.13 2.58 0.07; Si 0.99 -1.22 -2.40; Nb -1.33 -2.34 -1.56"}}, {"site_under_the_outermost_atoms_Å": 1.9, "the_guest_lies": "in the site", "formation_energy_eV": {"rev-vdW-DF2": 1.66, "RPBE": 1.61, "BEEF-vdW": 1.62, "r²SCAN+rVV10": 1.61, "range": "0.05 eV, 3% of their mean size", "signs": "agree"}, "energy_over_that_at_4.1_Å_eV": {"rev-vdW-DF2": -0.2, "RPBE": -0.2, "BEEF-vdW": -0.24, "r²SCAN+rVV10": -0.26, "range": "0.06 eV, 27% of their mean size", "signs": "agree"}, "in_rev-vdW-DF2": {"move_off_the_site_Å": 0.19, "height_over_the_clean_face's_outermost_atoms_Å": -1.9, "nearest_neighbours_Å": {"Nb": [2.6, 2.78, 2.8, 2.8, 2.83], "Si": [2.65, 2.71, 2.73, 2.76, 2.79, 3.09]}, "bader_charge_e": 0.54, "largest_move_of_a_film_atom_Å": 0.69, "it_and_its_neighbours_Å": "Nb 0.00 0.00 -1.90; Nb -1.24 1.88 -0.60; Si 1.26 0.99 0.21; Si 0.00 -2.23 -0.35; Si -1.19 -2.03 -3.27; Si 2.37 1.01 -2.90; Nb 1.20 -0.97 -4.21; Si -2.42 1.03 -2.83; Nb -2.42 -1.19 -1.17; Nb 2.42 -1.15 -1.08; Nb -0.04 2.13 -3.76; Si 1.19 2.82 -1.46"}}, {"site_under_the_outermost_atoms_Å": 4.1, "the_guest_lies": "in the site", "formation_energy_eV": {"rev-vdW-DF2": 1.85, "RPBE": 1.82, "BEEF-vdW": 1.86, "r²SCAN+rVV10": 1.87, "range": "0.05 eV, 3% of their mean size", "signs": "agree"}, "in_rev-vdW-DF2": {"move_off_the_site_Å": 0.22, "height_over_the_clean_face's_outermost_atoms_Å": -3.99, "nearest_neighbours_Å": {"Si": [2.67, 2.7, 2.7, 2.77, 2.84, 3.15, 3.19], "Nb": [2.7, 2.74, 2.75, 2.81, 2.9]}, "bader_charge_e": 0.58, "largest_move_of_a_film_atom_Å": 0.25, "it_and_its_neighbours_Å": "Nb 0.00 0.00 -3.99; Si 0.14 2.55 -3.19; Si 0.01 -2.13 -2.33; Nb 0.09 0.36 -1.31; Si 1.30 -1.82 -5.49; Nb -2.40 -1.07 -3.22; Nb -1.13 -0.81 -6.36; Si -2.35 1.09 -4.97; Nb 2.49 -1.08 -3.27; Si 2.42 1.11 -4.96; Nb 0.09 2.24 -5.83; Si -2.26 1.42 -2.31; Si -1.10 -2.94 -4.55"}}], "run_times": ["rev-vdW-DF2 single points on a crystal at several volumes in VASP, 3 runs (1 to 9 atoms): 382 to 774 s each on 16 vCPUs (AMD EPYC).", "RPBE single points on a crystal at several volumes in VASP, 3 runs (1 to 9 atoms): 23 to 153 s each on 16 vCPUs (AMD EPYC, Intel Xeon).", "BEEF-vdW single points on a crystal at several volumes in VASP, 3 runs (1 to 9 atoms): 380 to 795 s each on 16 vCPUs (AMD EPYC).", "r²SCAN+rVV10 single points on a crystal at several volumes in VASP, 3 runs (1 to 9 atoms): 96 to 637 s each on 16 vCPUs (AMD EPYC).", "a search with the learned potential PET-MAD, 5 runs (76 atoms): 50 to 108 s each on 16 vCPUs (AMD EPYC, Intel Xeon).", "rev-vdW-DF2 relaxation of a slab in VASP, with the learned potential PET-MAD choosing the steps, 7 runs (76 atoms): 645 to 1,332 s each on 16 vCPUs (AMD EPYC, Intel Xeon).", "rev-vdW-DF2 single point on a slab in VASP, with Bader's charges by critic2, 5 runs (76 atoms): 531 to 932 s each on 16 vCPUs (AMD EPYC, Intel Xeon).", "RPBE, BEEF-vdW and r²SCAN+rVV10 single points on a slab in VASP, 5 runs (76 atoms): 3,193 to 6,941 s each on 16 vCPUs (AMD EPYC, Intel Xeon).", "rev-vdW-DF2 test for spin in VASP, 5 runs (76 atoms): 903 to 4,526 s each on 16 vCPUs (AMD EPYC, Intel Xeon)."]}